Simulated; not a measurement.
{"formula": "Cr2VO5", "space_group": "I4_1/amd", "property": "lattice thermal conductivity", "of": {"temperature_K": 300}, "method": {"name": "the phonons' Boltzmann equation with three-phonon, four-phonon and isotope scattering but none by spins, and wave-like tunnelling between branches, on forces from r²SCAN+U", "program": "The DFT code, phono3py 4.13 and FourPhonon 1.3, with our own scripts for the force constants", "known_error": "In our test of r²SCAN near 300 K on 44 crystals that are bonded in three dimensions, it lay typically 13% above single crystals' measured values and 50% above polycrystals', and one in ten was off by a factor of 2. None of those was a metal or a magnet, or held hydrogen."}, "notes": ["The conductivity is a mean over directions, for the perfect lattice as it is at 0 K, whether or not that survives to this temperature.", "The force constants were fitted to the forces in 68 randomly displaced supercells, with Born charges found by perturbation theory with PBEsol+U, on the crystal as relaxed in that, with a U of 2.8 eV on Cr and 2.4 eV on V.", "The forces are those of the ferromagnetic state that was calculated, at 0 K. Heat that the spins carry is left out, and so is their scattering of phonons. That scattering would lower the lattice's part, above all where the spins are disordered. In our test at 300 K, MnF₂, MnO and MnTe, and NiO and Fe₂O₃ with a U, came out at 0.7 to 1.4 times their measured conductivities, but Cr₂O₃ at 3.4 times.", "The strongest bonds set the cubic forces' share, which says little of a loosely held atom.", "The carriers' medians are weighted by the heat that each mode carries, and that of the free path needn't be the product of the other two. These medians follow whichever modes still carry the heat, so more scattering can raise them.", "The carriers' speed along a direction is only its part that way, and the figures that name no direction are of the mean.", "Branches are counted from the lowest at each wavevector.", "The phonons' mesh has 486 wavevectors, and a listed mode's share of the heat is that of all its equivalent wavevectors together. The modes nearest Γ also stand for the longer waves that the mesh misses, so their shares, and those of the lowest frequencies, depend on the mesh.", "Tunnelling between branches is in the conductivity, and is left out of the shares of the heat and of the medians.", "The crystal is taken as perfectly ordered, and any mixing of its elements on one kind of site, as in a solid solution, would usually lower the conductivity, and greatly if their masses differ widely.", "An element's sites are numbered in the order in which the structure lists them.", "The heat capacity and the diffusivity too are the vibrations' alone.", "Wavevectors q are in the reciprocal axes of the conventional cell.", "The remaining notes are on the crystal's structure and ground state.", "In our tests on oxides, the gap in r²SCAN with a U missed measured ones by 0.5 eV on average, and was about as often too wide as too narrow.", "r²SCAN+U can choose the wrong magnetic order, or give one to a crystal that really has none."], "caution": "The crystal's structure or ground state is in some doubt; see the notes after the results.", "values": {"conductivity_W_per_m_K": 15, "conductivity_by_axis_W_per_m_K": {"a": 20, "b": 20, "c": 7.2}, "isotopically_pure_conductivity_W_per_m_K": 15, "conductivity_in_100_nm_grains_W_per_m_K": 10, "conductivity_by_axis_within_one_100_nm_grain_W_per_m_K": {"a": 13, "b": 13, "c": 4.3}, "frequency_below_which_heat_is_carried_in_100_nm_grains_cm-1": {"50%": 129, "90%": 308}, "percent_of_heat_by_the_lowest_three_branches_in_100_nm_grains": 50, "lattice_thermal_diffusivity_mm2_per_s": 6.1, "isochoric_heat_capacity_MJ_per_m3_K": 2.53, "heat_carriers": {"median_free_path_nm": 36, "median_speed_km_per_s": 3.9, "median_lifetime_ps": 8.6, "percent_of_heat_capacity_that_carries_half_the_heat": 1.8}, "heat_carriers_along_the_best_direction": {"median_speed_km_per_s": 3.3, "median_lifetime_ps": 7.7, "percent_of_heat_capacity_that_carries_half_the_heat": 1.4}, "heat_carriers_along_the_worst_direction": {"median_speed_km_per_s": 2.8, "median_lifetime_ps": 13, "percent_of_heat_capacity_that_carries_half_the_heat": 0.28}, "frequency_below_which_heat_is_carried_cm-1": {"50%": 99, "90%": 250}, "percent_of_heat_by_frequency_cm-1": {"0 to 50": 18, "50 to 100": 33, "100 to 150": 22, "150 to 200": 10, "200 to 250": 7, "250 to 300": 3, "300 to 350": 3, "over 350": 4}, "percent_of_heat_by_branch": {"1": 21, "2": 27, "3": 16, "4": 5, "5": 6, "6": 2, "7 to 48": 23}, "modes_that_carry_the_most_heat": [{"branch": 1, "at": "q = (1/9, 0, 0)", "equivalent_wavevectors": 4, "frequency_cm-1": 27, "speed_km_per_s": 4.0, "lifetime_ps": 150, "percent_of_heat": 4.7}, {"branch": 3, "at": "q = (1/9, 0, 0)", "equivalent_wavevectors": 4, "frequency_cm-1": 62, "speed_km_per_s": 9.0, "lifetime_ps": 29, "percent_of_heat": 4.6}, {"branch": 2, "at": "q = (1/9, 0, 0)", "equivalent_wavevectors": 4, "frequency_cm-1": 28, "speed_km_per_s": 4.1, "lifetime_ps": 91, "percent_of_heat": 3.0}, {"branch": 2, "at": "q = (1/9, 1/9, 0)", "equivalent_wavevectors": 4, "frequency_cm-1": 46, "speed_km_per_s": 4.8, "lifetime_ps": 60, "percent_of_heat": 2.4}, {"branch": 3, "at": "q = (1/9, 0, 1/3)", "equivalent_wavevectors": 8, "frequency_cm-1": 85, "speed_km_per_s": 7.5, "lifetime_ps": 9.5, "percent_of_heat": 2.2}, {"branch": 2, "at": "q = (1/9, 0, 1/3)", "equivalent_wavevectors": 8, "frequency_cm-1": 47, "speed_km_per_s": 4.1, "lifetime_ps": 30, "percent_of_heat": 2.1}, {"branch": 1, "at": "q = (1/9, 0, 1/3)", "equivalent_wavevectors": 8, "frequency_cm-1": 43, "speed_km_per_s": 3.5, "lifetime_ps": 42, "percent_of_heat": 2.1}, {"branch": 3, "at": "q = (1/9, 1/9, 0)", "equivalent_wavevectors": 4, "frequency_cm-1": 83, "speed_km_per_s": 8.4, "lifetime_ps": 17, "percent_of_heat": 2.0}], "heat_capacity_weighted_anharmonic_linewidth_percent_of_frequency": 1.4, "cubic_forces_at_classical_thermal_displacements_percent_of_harmonic": 14, "four_phonon_percent_of_heat_carrying_phonons_scattering": 6, "tunnelling_percent_of_conductivity": 4}, "structure": {"origin_choice": 2, "cell": {"a": 5.506, "c": 12.516}, "sites": [["Cr", "8c", 0, 0, 1], ["V", "4b", 0, 0.25, 0.375], ["O", "4a", 0, 0.75, 0.125], ["O", "16h", 0, 0.0191, 0.7013]], "relaxed_in": "r²SCAN+U (U = 1 eV on Cr and 1 eV on V)", "starting_structure": "a calculated one from the Alexandria database"}, "ground_state": {"method": "r²SCAN+U", "program": "dft", "energy_above_hull_meV_per_atom": 84, "magnetic_order": "ferromagnetic"}, "notes_on_the_results": {"notes": ["The conductivity would be 7% higher without four-phonon scattering, and unchanged in the relaxation-time approximation.", "Our own correction for the longest sound waves, which phono3py's mesh samples poorly, gives 11% of the conductivity.", "The grains' walls are taken to scatter every phonon. The conductivity in grains includes 0.66 W/(m K) of tunnelling, which was calculated again with the walls' scattering added to the modes' widths. The values by axis within one grain include tunnelling.", "Tunnelling isn't calculated again for the mean values without four-phonon scattering and with one isotope of each element, but is held at 0.65 W/(m K).", "By the fitted force constants, the lowest optical mode at Γ is 110 cm⁻¹, moving the atoms mostly perpendicular to c, with 54% of its kinetic energy on Cr and 38% on O (38% on O2); and the lowest mode of the waves that double the cell, at the zone-boundary point q = (0, 0, 1), is 82 cm⁻¹, moving the atoms mostly perpendicular to c, with 36% of its kinetic energy on Cr, 35% on O (33% on O2) and 28% on V. A mode can be low because its atoms are heavy, so these shares needn't show which atom is held most loosely.", "A separate calculation of its harmonic spectrum, by frozen waves, found no imaginary mode at its own wavevectors.", "The remaining notes are on the crystal's structure and ground state.", "The gap depends on the magnetic order: on the k-points of the final runs in r²SCAN+U, an order with opposed spins at +12.9 meV per Cr or V atom has a gap about 0.4 eV wider than the given order's."]}, "run_times": {"this_property": ["Drawing of randomly displaced supercells: 1 s on 4 vCPUs (AMD EPYC).", "r²SCAN+U single point, 72 runs (spin-polarised): from 11 s (48 atoms, 9 k-points) to 3.1 min (64 atoms, 12 k-points) on 16 vCPUs, summing to 59 min.", "PBEsol+U single point, 6 runs (16 atoms, spin-polarised): from 5 s (32 k-points, light settings) to 29 s (200 k-points) on 4 vCPUs (Intel Xeon), summing to 95 s.", "PBEsol+U search for the lowest filling of the orbitals, 2 runs (16 atoms, 16 k-points, spin-polarised, light settings): 4 to 51 s each on 4 vCPUs (Intel Xeon).", "PBEsol+U relaxation (16 atoms, 147 k-points, spin-polarised, 5 steps): 6 s on 16 vCPUs (AMD EPYC).", "PBEsol+U single point with band energies (16 atoms, 200 k-points, bands at 70 k-points, spin-polarised): 11 s on 16 vCPUs (Intel Xeon).", "PBEsol+U single point with band energies (16 atoms, 200 k-points, bands at 10 k-points, spin-polarised): 19 s on 4 vCPUs (Intel Xeon).", "PBEsol+U DFPT permittivity and Born charges with their ground state (16 atoms, 200 k-points, further k-points of its own for the field's response, spin-polarised): 33 s on 16 vCPUs (AMD EPYC).", "phono3py and FourPhonon, phonon Boltzmann transport with three-phonon scattering and randomly sampled four-phonon processes, after a fit of force constants to given forces (16 atoms, 486 three-phonon q-points): 2.7 min on 16 vCPUs (Intel Xeon).", "Together these used 17 vCPU-hours."]}}